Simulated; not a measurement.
{"formula": "CsBiCuBr6", "space_group": "P1", "property": "effective masses", "method": {"name": "r²SCAN+rVV10 without spin–orbit coupling or phonons, as the bare bands' conductivity masses, averaged over each edge's carriers at 300 K", "program": "The DFT code and BoltzTraP2 26.3.1"}, "notes": ["A carrier's mass is the harmonic mean over directions.", "The distance to the next band is the least at one k-point, among the states within 0.1 eV of the edge.", "A density-of-states mass is that of one band with both spins which would hold as many carriers.", "Spin–orbit coupling on its heavy atoms can change the masses markedly.", "The moments are held in their order, which a real crystal may have lost at 300 K. Another order, even of nearly the same energy, can halve or double a heavy mass.", "Coordinates of k are in the reciprocal axes of the conventional cell.", "The remaining notes are on the crystal's structure and ground state.", "r²SCAN binds monovalent Cu in halides too weakly against divalent Cu and the metal, by 0.3 to 0.5 eV for each Cu atom in our tests against measurement. So it makes the real CuCl, CuBr and CuI unstable, and halides with less Cu too stable.", "Without a U, the gap in r²SCAN+rVV10 of a compound with moments on an open d shell can be several times too narrow.", "r²SCAN+rVV10 can choose the wrong magnetic order, or give one to a crystal that really has none."], "caution": "Some of these results are doubtful; see the notes after them.", "values": {"electron_mass_mₑ": 5.6, "electron_masses_by_direction_mₑ": {"at 26° from [01−1]": 3.0, "at 16° from the normal to the bc plane": 6.1, "at 18° from [011]": 28}, "electron_density_of_states_mass_mₑ": 4.4, "effective_density_of_conduction_states_at_300_K_per_cm3": 2.4e+20, "conduction_bottom_at": "zone-boundary point k = (0.5, −0.5, 0)", "distance_to_the_next_conduction_band_of_its_spin_eV": 2.62, "distance_to_the_conduction_bottom_of_the_other_spin_eV": 2.6, "hole_mass_mₑ": 3.1, "hole_masses_by_direction_mₑ": {"at 6° from c": 2.2, "at 8° from [110]": 3.2, "at 6° from [1−10]": 4.9}, "hole_density_of_states_mass_mₑ": 4.0, "effective_density_of_valence_states_at_300_K_per_cm3": 2e+20, "valence_top_at": "near k = (0.15, 0.17, 0.14)", "distance_to_the_next_valence_band_of_its_spin_eV": 0.11, "distance_to_the_valence_top_of_the_other_spin_eV": 0.02}, "structure": {"cell": {"a": 6.738, "b": 6.687, "c": 7.003, "alpha": 94.7, "beta": 102.35, "gamma": 101.23}, "sites": [["Cs", "1a", 0, 0, 0], ["Bi", "1a", 0.471, 0.5602, 0.5498], ["Cu", "1a", 0.8779, 0.2822, 0.4297], ["Br", "1a", 0.0754, 0.5663, 0.2961], ["Br", "1a", 0.2084, 0.1814, 0.5794], ["Br", "1a", 0.4267, 0.7668, 0.8832], ["Br", "1a", 0.5635, 0.3226, 0.2055], ["Br", "1a", 0.7109, 0.9182, 0.4358], ["Br", "1a", 0.8295, 0.4478, 0.7612]], "relaxed_in": "r²SCAN+rVV10", "starting_structure": "a calculated one from the Alexandria database"}, "ground_state": {"method": "r²SCAN+rVV10", "program": "dft", "energy_above_hull_meV_per_atom": 53, "magnetic_order": "ferromagnetic", "kind_of_order_is_decided_in_this_method": false}, "notes_on_the_results": {"notes": ["The gap of these bands, 0.64 eV, is well under HSE06's, 1.58, but HSE06 can overstate the gaps of such compounds, so either may be the nearer.", "The remaining notes are on the crystal's structure and ground state.", "The crystal's relaxation moved far from the starting structure.", "The magnetic order is undecided, since the lowest states are too close to rank with confidence.", "The gap depends on the order: in r²SCAN+rVV10 and on the same k-points, another state, with opposed spins and no net moment, has a gap that is 0.07 eV wider."], "on_the_method": {"known_error": "We have no test on magnets or on bands as narrow as its electrons' and holes', whose masses depend strongly on the functional, and whose real carriers often hop as small polarons."}}, "run_times": {"this_property": ["r²SCAN+rVV10 single point with band energies, 6 runs (9 atoms, 144 k-points, spin-polarised): from 32 s (bands at 1 k-point) to 1.9 min (bands at 320 k-points) on 16 vCPUs (Intel Xeon), summing to 6.9 min.", "BoltzTraP2, band interpolation and Boltzmann transport (9 atoms, 8 bands, 615 irreducible k-points): 16 s on 4 vCPUs (AMD EPYC).", "Together these used 1.9 vCPU-hours."]}}